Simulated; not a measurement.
{"formula": "Zr6RuRh5", "space_group": "Cmmm", "property": "plasma frequency and Fermi velocity", "method": {"name": "r²SCAN", "program": "The DFT code and BoltzTraP2 26.3.1", "known_error": "In our tests on 28 metals, its plasma frequencies missed the measured ones by 13% in the median and were mostly too high, most of all in the magnets Fe and FeSn, at 1.7 and 2.6 times the measured."}, "notes": ["BoltzTraP2 interpolated the bands from 2940 irreducible k-points. The sums over the Fermi surface are at 300 K, without spin–orbit coupling. The plasma frequency is Drude's, unscreened. All electrons are taken to have one mean free path λ, which isn't calculated. Correlations that make electrons heavier are left out."], "values": {"plasma_frequency_eV": 5.04, "rms_fermi_velocity_1e5_m_per_s": 4.54, "resistivity_times_mean_free_path_1e-16_ohm_m2": 9.33, "lowest_plasma_frequency_eV": 4.81, "highest_plasma_frequency_eV": 5.25, "resistivity_times_mean_free_path_along_best_axis_1e-16_ohm_m2": 8.61, "resistivity_times_mean_free_path_along_worst_axis_1e-16_ohm_m2": 9.99}, "structure": {"cell": {"a": 4.67, "b": 14.08, "c": 6.425}, "sites": [["Zr", "4k", 0, 0, 0.2502], ["Zr", "8n", 0, 0.3332, 0.2489], ["Ru", "2b", 0.5, 0, 0], ["Rh", "2c", 0.5, 0, 0.5], ["Rh", "4i", 0, 0.1604, 0], ["Rh", "4j", 0, 0.1661, 0.5]], "relaxed_in": "r²SCAN", "starting_structure": "a calculated one from the Alexandria database"}, "ground_state": {"method": "r²SCAN", "program": "dft", "energy_above_hull_meV_per_atom": 69, "magnetic_order": "none"}, "notes_on_the_results": {"notes": ["The plasma frequency is 5.25 eV along a, 5.04 along b and 4.81 along c, with a root mean square of 5.04. On their own k-mesh, these sums have 0.83 states per eV and atom at the Fermi level.", "The resistivity times λ is 8.61 × 10⁻¹⁶ Ω m² along a, 9.50 along b and 9.99 along c, with a harmonic mean of 9.33."]}, "run_times": {"this_property": ["r²SCAN single point with band energies, 13 runs (12 atoms, 192 k-points): from 17 s (bands at 72 k-points) to 56 s (bands at 735 k-points) on 16 vCPUs, summing to 7.6 min.", "BoltzTraP2, band interpolation and Boltzmann transport, 5 runs (12 atoms): from 4 s (11 bands, 72 irreducible k-points) to 71 s (12 bands, 2,940 irreducible k-points) on 4 vCPUs (AMD EPYC), summing to 98 s.", "Together these used 2.1 vCPU-hours."]}}